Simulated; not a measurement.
{"formula": "C18H13Cl2NO3", "space_group": "P-1", "property": "Bader charges", "method": {"name": "r²SCAN+rVV10, with Bader's analysis of the density", "program": "our DFT code", "known_error": "In our tests on over 100 crystals, our DFT code's and VASP's mean charges of an element differed by 0.01 e in the median, and by about 0.3 e at most, in perchlorates, where our DFT code's match a calculation with all the electrons."}, "notes": ["Sites are numbered by element in the order of the structure's list, and are given only where an element's atoms differ by 0.05 e or more.", "A Bader charge is not an oxidation state: in a salt it's usually smaller, and in an alloy it also counts how the atoms share the space.", "Our own script averages the atoms' charges, and gives any maximum of the density on a bond between two like atoms of a non-metal or metalloid to those atoms.", "The remaining notes are on the crystal's structure and ground state.", "In a crystal of molecules, the gap in r²SCAN+rVV10 was typically 35 to 45% narrower than by G₀W₀ in our tests."], "structure": {"cell": {"a": 7.085, "b": 9.224, "c": 13.114, "alpha": 108.39, "beta": 91.65, "gamma": 108.6}, "sites": [["C", "2i", 0.0209, 0.1408, 0.418], ["C", "2i", 0.0192, 0.9666, 0.2345], ["C", "2i", 0.0124, 0.4516, 0.7314], ["C", "2i", 0.0944, 0.034, 0.3443], ["C", "2i", 0.0909, 0.5312, 0.8506], ["C", "2i", 0.1326, 0.9886, 0.8032], ["C", "2i", 0.1343, 0.8209, 0.6216], ["C", "2i", 0.2063, 0.0458, 0.9184], ["C", "2i", 0.213, 0.8844, 0.7307], ["C", "2i", 0.2245, 0.8037, 0.9732], ["C", "2i", 0.2534, 0.9748, 0.9886], ["C", "2i", 0.3198, 0.2251, 0.0803], ["C", "2i", 0.3873, 0.3853, 0.1627], ["C", "2i", 0.404, 0.5243, 0.1368], ["C", "2i", 0.4451, 0.4005, 0.2698], ["C", "2i", 0.4569, 0.3078, 0.6776], ["C", "2i", 0.4812, 0.6769, 0.2167], ["C", "2i", 0.4767, 0.4463, 0.6512], ["H", "2i", -0.0171, 0.4854, 0.9007], ["H", "2i", 0.0172, 0.6789, 0.2929], ["H", "2i", 0.0818, 0.1925, 0.5034], ["H", "2i", 0.0846, 0.8876, 0.1793], ["H", "2i", 0.1275, 0.5306, 0.2873], ["H", "2i", 0.1218, 0.5013, 0.6835], ["H", "2i", 0.2328, 0.5175, 0.8714], ["H", "2i", 0.3353, 0.8548, 0.7598], ["H", "2i", 0.3576, 0.5139, 0.0546], ["H", "2i", 0.3963, 0.1881, 0.6155], ["H", "2i", 0.4294, 0.2919, 0.2894], ["H", "2i", 0.4296, 0.4347, 0.5686], ["H", "2i", 0.4895, 0.7831, 0.196], ["O", "2i", 0.1249, 0.7035, 0.8758], ["O", "2i", 0.2456, 0.2059, 0.9775], ["O", "2i", 0.2814, 0.76, 0.0429], ["N", "2i", 0.3271, 0.0912, 0.0901], ["Cl", "2i", 0.23, 0.689, 0.5317], ["Cl", "2i", 0.2924, 0.9878, 0.3906]], "relaxed_in": "r²SCAN+rVV10", "starting_structure": "a measured one from the Crystallography Open Database"}, "values": {"mean_charges_e": {"C": 0.24, "H": 0.07, "O": -1.17, "N": -1.24, "Cl": -0.23}, "charges_of_unlike_sites_e": {"C1": 0.05, "C2": 0.03, "C3": 0.0, "C4": 0.05, "C5": 0.42, "C6": 0.05, "C7": 0.06, "C8": 0.47, "C9": 0.05, "C10": 1.68, "C11": 0.49, "C12": 1.16, "C13": 0.01, "C14": -0.03, "C15": -0.03, "C16": -0.04, "C17": -0.02, "C18": -0.04, "H1": 0.05, "H2": 0.02, "H3": 0.1, "H4": 0.12, "H5": 0.03, "H6": 0.02, "H7": 0.05, "H8": 0.11, "H9": 0.08, "H10": 0.06, "H11": 0.08, "H12": 0.04, "H13": 0.09, "O1": -1.15, "O2": -1.13, "O3": -1.23}, "mean_basin_volumes_Å3": {"C": 9.7, "H": 6.5, "O": 15.0, "N": 15.3, "Cl": 29.7}}, "ground_state": {"method": "r²SCAN+rVV10", "program": "our DFT code", "energy_above_hull_meV_per_atom": 272, "magnetic_order": "none"}, "notes_on_the_results": {"notes": ["The remaining notes are on the crystal's structure and ground state.", "Its volume ends 8% smaller than in the measured structure from which it began. The calculation leaves out thermal and zero-point expansion."]}, "run_times": {"this_property": ["Our DFT code, r²SCAN+rVV10 single point with Bader charges (74 atoms, 64 k-points): 71 s on 16 vCPUs (Intel Xeon)."]}}